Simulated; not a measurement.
{"formula": "Ca2Pt7ZnP3", "space_group": "I-4m2", "property": "plasma frequency and Fermi velocity", "method": {"name": "r²SCAN", "program": "The DFT code and BoltzTraP2 26.3.1", "known_error": "In our tests on 28 metals, its plasma frequencies missed the measured ones by 13% in the median and were mostly too high, most of all in the magnets Fe and FeSn, at 1.7 and 2.6 times the measured."}, "notes": ["BoltzTraP2 interpolated the bands from 106 irreducible k-points. The sums over the Fermi surface are at 300 K, without spin–orbit coupling. The plasma frequency is Drude's, unscreened. All electrons are taken to have one mean free path λ, which isn't calculated. Correlations that make electrons heavier are left out."], "values": {"plasma_frequency_eV": 2.41, "rms_fermi_velocity_1e5_m_per_s": 3.57, "resistivity_times_mean_free_path_1e-16_ohm_m2": 33.3, "lowest_plasma_frequency_eV": 1.23, "highest_plasma_frequency_eV": 2.82, "resistivity_times_mean_free_path_along_best_axis_1e-16_ohm_m2": 24.8, "resistivity_times_mean_free_path_along_worst_axis_1e-16_ohm_m2": 104}, "structure": {"cell": {"a": 4.02, "c": 26.803}, "sites": [["Ca", "4e", 0, 0, 0.335], ["Pt", "2a", 0, 0, 0], ["Pt", "4e", 0, 0, 0.2072], ["Pt", "4f", 0, 0.5, 0.0726], ["Pt", "4f", 0, 0.5, 0.5743], ["Zn", "2b", 0, 0, 0.5], ["P", "2c", 0, 0.5, 0.25], ["P", "4e", 0, 0, 0.122]], "relaxed_in": "r²SCAN", "starting_structure": "a calculated one, made by putting other elements into a structure from the Materials Project or the Crystallography Open Database and relaxing it with the learned potential PET-OMat"}, "ground_state": {"method": "r²SCAN", "program": "dft", "energy_above_hull_meV_per_atom": 0, "magnetic_order": "none"}, "notes_on_the_results": {"notes": ["The plasma frequency is 2.82 eV in the ab plane and 1.23 along c, with a root mean square of 2.41. On their own k-mesh, these sums have 0.29 states per eV and atom at the Fermi level.", "The resistivity times λ is 24.8 × 10⁻¹⁶ Ω m² in the ab plane and 104 along c, with a harmonic mean of 33.3."]}, "run_times": {"this_property": ["r²SCAN single point with band energies (13 atoms, 200 k-points, bands at 45 k-points): 41 s on 4 vCPUs (AMD EPYC).", "r²SCAN single point with band energies, 2 runs (13 atoms, 200 k-points): 15 s (bands at 106 k-points) and 56 s (bands at 320 k-points) on 16 vCPUs (AMD EPYC).", "BoltzTraP2, band interpolation and Boltzmann transport, 2 runs (13 atoms, 9 bands): 3 s (45 irreducible k-points) and 3 s (106 irreducible k-points) on 4 vCPUs (AMD EPYC).", "Together these used 22 vCPU-minutes."]}}